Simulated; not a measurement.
{"formula": "MnNiRuSi", "space_group": "F-43m", "property": "orbital make-up of the electronic states", "method": {"name": "r²SCAN, with Löwdin's projections of the states", "program": "our DFT code", "known_error": "In our tests on 61 crystals, our DFT code and VASP agreed within 0.05 eV on a centre and 1 point on a share nine times in ten, but another choice of orbitals often changes a share by 10 to 60% of itself, and typically moves a centre by 0.1 eV, or by 0.3 for an early metal's d and 0.7 for a metal's p."}, "notes": ["Our DFT code projects the states on free atoms' orbitals, made orthogonal by Löwdin's method, and our own script averages over energy, so counts and shares are approximate.", "A shell's centre is the mean energy of the middle 80% of its filled states, over all its element's atoms, and its marks are the means around their 10% and 90% points. Its count includes its share of the bonds, so a formally empty shell has one too.", "Energies are from the Fermi level, and states are counted down to −12 eV, or −17 for Si 3p. A shell may have gaps between its marks, so its centre is a mean and needn't be a level. Weight in a distant band can pull a mark far out, and the centre too.", "Densities of states are of both spins, and are converged to about 5%, except beside narrow peaks and in dips. Those at the Fermi level are averaged over about 0.1 eV, so beside a steep edge they take in its tail.", "The rest of the states lies in shells that aren't named, such as most elements' outer s, or in no orbital, as between the atoms. Most metals' empty p shells aren't projected on, so their neighbours' counts and shares take in part of that weight.", "The remaining notes are on the crystal's structure and ground state.", "r²SCAN can give a metal moments that are too large, or that the real one lacks, and can choose the wrong order."], "values": {"filled_shells": {"Mn 3d": {"electrons_per_atom": 5.6, "centre_eV": -3.14, "lower_mark_eV": -5.5, "upper_mark_eV": -1.2}, "Ni 3d": {"electrons_per_atom": 8.8, "centre_eV": -3.17, "lower_mark_eV": -5.0, "upper_mark_eV": -1.9}, "Ru 4d": {"electrons_per_atom": 7.6, "centre_eV": -3.29, "lower_mark_eV": -6.1, "upper_mark_eV": -1.2}, "Si 3p": {"electrons_per_atom": 3.0, "centre_eV": -5.07, "lower_mark_eV": -7.2, "upper_mark_eV": -1.8}}, "states_at_the_fermi_level_per_eV_per_atom": 0.31, "mean_states_per_eV_per_atom_in_ranges_from_the_fermi_level": {"−1.5 to 0 eV": 0.48, "−0.3 to 0 eV": 0.22, "0 to 0.3 eV": 0.6, "0 to 1.5 eV": 0.53}, "shares_at_the_fermi_level_percent": {"Ru 4d": 43, "Ni 3d": 18, "Mn 3d": 14, "Si 3p": 13, "the rest": 12}, "states_at_the_fermi_level_per_eV_per_atom_of_its_element": {"Mn 3d": 0.17, "Ni 3d": 0.22, "Ru 4d": 0.52, "Si 3p": 0.16}}, "structure": {"cell": {"a": 5.814}, "sites": [["Mn", "4a", 0, 0, 0], ["Ni", "4c", 0.25, 0.25, 0.25], ["Ru", "4d", 0.75, 0.75, 0.75], ["Si", "4b", 0.5, 0.5, 0.5]], "relaxed_in": "r²SCAN", "starting_structure": "a calculated one from the Open Quantum Materials Database"}, "ground_state": {"method": "r²SCAN", "program": "our DFT code", "energy_above_hull_meV_per_atom": 71, "magnetic_order": "ferromagnetic"}, "notes_on_the_results": {"notes": ["Within 1.5 eV of the Fermi level the density of states, per eV and atom and averaged over about 0.1 eV, is highest (1.20) at −1.35 eV. Within 1.5 eV of the Fermi level it is lowest (0.18) at −0.30 eV."]}, "run_times": {"this_property": ["Our DFT code, r²SCAN single point with density of states (4 atoms, 11×11×11 k-mesh, 20×20×20 k-mesh for the density of states, spin-polarised): 85 s on 4 vCPUs (Intel Xeon)."]}}